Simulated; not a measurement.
{"formula": "YZrAs", "space_group": "I4/mmm", "property": "surface energy and work function", "of": {"face": "(1 0 3)", "termination": "half a plane of Zr, with As at 0.35 Å beneath it as cut"}, "method": {"name": "r²SCAN on a slab", "program": "dft", "known_error": "In our r²SCAN tests on four faces of Fe and Ni, work functions were 0.25 to 1.0 eV too low, and Fe's mean surface energy matched measurement; other magnets' are untested."}, "notes": ["The slab was started in the crystal's magnetic order, and no other was tried at the face.", "The surface stress is rough: in our test on one face of a metal, it went from 0.8 to 1.9 N/m with the mesh and the thickness.", "The cut leaves half of one plane on each side, and a face that ends in a whole plane can have very different values.", "The slab is bare and stoichiometric. A learned potential (PET-OMat) chose its cut and starting positions, from which r²SCAN relaxed it. A reconstruction may have been missed, and no other thickness was tried."], "caution": "The crystal's structure or ground state is in some doubt; see the notes after the results.", "values": {"surface_energy_J_per_m2": 1.45, "work_function_eV": 3.65, "tensile_surface_stress_averaged_over_directions_N_per_m": 1.4, "outer_atoms_move_out_from_slab_middle_A": {"Zr": -0.1}}, "structure": {"cell": {"a": 4.081, "c": 15.982}, "sites": [["Y", "4e", 0, 0, 0.1782], ["Zr", "4c", 0, 0.5, 0], ["As", "4e", 0, 0, 0.3689]], "relaxed_in": "r²SCAN", "starting_structure": "a calculated one, made by putting other elements into a structure from the Materials Project or the Crystallography Open Database and relaxing it with the learned potential PET-OMat", "slab": {"atoms": 48, "thickness_A": 13.0, "surface_cell": {"a": 4.08, "b": 20.13, "gamma": 90.0}}}, "ground_state": {"method": "r²SCAN", "program": "dft", "energy_above_hull_meV_per_atom": 76, "magnetic_order": "ferromagnetic", "kind_of_order_is_decided_in_this_method": false}, "notes_on_the_results": {"notes": ["The cut breaks 14.6 Y–As (2.98 to 3.05 Å), 9.7 Y–Zr (3.50 Å), 4.9 Y–Y (3.69 Å), 4.9 Zr–As (2.92 Å) and 4.9 Zr–Zr (2.89 Å) bonds per nm², for the two new faces together.", "Another cut of this face gives 1.46 J/m², as the mean of its two sides.", "The remaining notes are on the crystal's structure and ground state.", "The magnetic order is undecided, since the lowest states are too close to rank with confidence. DFT often gives a metal weak moments that the real one lacks, so this one's may not be real."]}, "run_times": {"this_property": ["The learned potential PET-OMat, first guess at the structure, which DFT may not use (6 atoms): 7 s on 4 vCPUs (AMD EPYC).", "The learned potential PET-OMat, screening and relaxations of candidate slabs, 3 runs (at most 96 atoms): from 25 s (1 face) to 1.7 min (12 faces) on 16 vCPUs (Intel Xeon), summing to 3.1 min.", "r²SCAN relaxation in a fixed cell, 6 runs (spin-polarised, cell with vacuum): from 23 s (12 atoms, 81 k-points, 5 steps) to 19 min (24 atoms, 36 k-points, 8 steps) on 16 vCPUs, summing to 36 min.", "r²SCAN single point, 11 runs (spin-polarised): from 24 s (12 atoms, 196 k-points, cell with vacuum) to 17 min (36 atoms, 56 k-points, cell with vacuum) on 16 vCPUs, summing to 38 min.", "r²SCAN single point (6 atoms, 1,764 k-points): 71 s on 4 vCPUs (Intel Xeon).", "Together these used 21 vCPU-hours.", "These runs were for 5 cuts of its faces together."]}}